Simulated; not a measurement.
{"formula": "C16H12O5Zn", "space_group": "P2/c", "property": "effective masses", "method": {"name": "r²SCAN+rVV10 without spin–orbit coupling or phonons, as the bare bands' conductivity masses, averaged over each edge's carriers at 300 K", "program": "The DFT code and BoltzTraP2 26.3.1"}, "notes": ["A carrier's mass is the harmonic mean over directions.", "The distance to the next band is the least at one k-point, among the states within 0.1 eV of the edge.", "A density-of-states mass gives the effective density of states at 300 K, and can lie under the conductivity mass where a band isn't parabolic.", "Coordinates of k are in the reciprocal axes of the conventional cell.", "The remaining notes are on the crystal's structure and ground state.", "The gap in r²SCAN+rVV10 is typically 20 to 30% too narrow, by our tests."], "caution": "Some of these results are doubtful; see the notes after them.", "values": {"electron_mass_mₑ": 3.8, "electron_masses_by_direction_mₑ": {"along b": 2.2, "at 15° from the normal to the ab plane": 5.0, "at 15° from a": 7.7}, "electron_density_of_states_mass_mₑ": 3.1, "effective_density_of_conduction_states_at_300_K_per_cm3": 1.4e+20, "conduction_bottom_at": "zone-boundary point k = (0.5, 0.5, 0)", "distance_to_the_next_conduction_band_eV": 0.1, "hole_mass_mₑ": 4.2, "hole_masses_by_direction_mₑ": {"along c": 1.8, "along b": 7.8, "normal to the bc plane": 39}, "hole_density_of_states_mass_mₑ": 3.8, "effective_density_of_valence_states_at_300_K_per_cm3": 1.9e+20, "valence_top_at": "zone-boundary point k = (0.5, 0, 0)", "distance_to_the_next_valence_band_eV": 0.32}, "structure": {"cell": {"a": 14.733, "b": 6.33, "c": 7.013, "beta": 92.39}, "sites": [["Zn", "2e", 0, 0.1902, 0.25], ["H", "4g", 0.0268, 0.4035, 0.6565], ["H", "4g", 0.1728, 0.4626, 0.4507], ["H", "4g", 0.2834, 0.1146, 0.179], ["H", "4g", 0.3264, 0.3963, 0.9164], ["H", "4g", 0.4389, 0.0238, 0.6421], ["H", "4g", 0.4604, 0.2835, 0.9467], ["C", "4g", 0.1253, 0.083, 0.5916], ["C", "4g", 0.2184, 0.1659, 0.569], ["C", "4g", 0.2315, 0.3682, 0.4943], ["C", "4g", 0.2938, 0.0421, 0.6217], ["C", "4g", 0.3181, 0.4467, 0.4751], ["C", "4g", 0.3804, 0.1204, 0.6005], ["C", "4g", 0.3948, 0.3248, 0.5295], ["C", "4g", 0.4874, 0.4006, 0.5202], ["O", "2e", 0, 0.5012, 0.25], ["O", "4g", 0.0572, 0.1936, 0.538], ["O", "4g", 0.1181, 0.0972, 0.1678]], "relaxed_in": "r²SCAN+rVV10", "starting_structure": "a measured one from the Crystallography Open Database"}, "ground_state": {"method": "r²SCAN+rVV10", "program": "dft", "energy_above_hull_meV_per_atom": 159, "magnetic_order": "none"}, "notes_on_the_results": {"on_the_method": {"known_error": "We have no test on bands as narrow as its electrons' and holes', whose masses depend strongly on the functional, and whose real carriers often hop as small polarons."}}, "run_times": {"this_property": ["r²SCAN+rVV10 single point with band energies, 5 runs (68 atoms, 18 k-points): from 20 s (bands at 33 k-points) to 65 s (bands at 320 k-points) on 16 vCPUs (AMD EPYC), summing to 3.8 min.", "BoltzTraP2, band interpolation and Boltzmann transport (68 atoms, 4 bands, 285 irreducible k-points): 2 s on 4 vCPUs (Intel Xeon).", "Together these used 61 vCPU-minutes."]}}